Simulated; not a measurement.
{"material": "amorphous SiO₂/largely crystalline HfO₂ with an oxide layer of 75% Al and 25% Eu", "family": "dipole layers between amorphous silica and largely crystalline hafnia", "design": {"dopant": "Eu", "codopant": "Al", "share": 75}, "added_cations_1e14_per_cm2": {"Al": 5.44, "Eu": 1.81}, "method": "Learned potentials made this structure. NEP89 quenched the two films, and PET-MAD relaxed them, and then, with every mass set to 25 u, melted the middle of the stack at 5000 K, held it at 3200 K for 4.5 ps, cooled it to 1400 K in 9 ps and then to 100 K, and relaxed it. r²SCAN in VASP at 420 eV (PAW, Γ point, dipole correction) then relaxed it for up to 12 steps, towards 0.12 eV/Å. Atoms tagged 0 stayed where the potentials put them, and those tagged 2 moved as one body. A threshold shift is the vacuum step of a blank, which is the same stack with a layer of HfO₂, less this stack's. The learned potential is poor for open 4f shells, so it melted Y in place of Eu, and only the DFT relaxation tells the two apart. There Eu is trivalent, with its 4f electrons held in the core, so their levels are left out of the gap. Our DFT code has no PAW file of Eu, Gd or Yb with 4f in the core, so VASP calculated these cells. The undoped ones are our DFT code's.", "check_against_measurements": "This method missed its check: for six elements, differences between mean shifts were 0.32 V off, where 0.25 was allowed and predicting no change gives 0.44. That supports a large change's direction, and not its size. The other quantities are unchecked. Measured with Al alone, in other stacks: +40 mV for each 10¹⁴/cm² (Suarez-Segovia et al., IEEE Electron Device Letters), and +0.12 V for 0.56 nm of its oxide (Zheng et al., IEEE Transactions on Electron Devices, 2022). No measured shift was compared for Eu.", "limits": "There is no silicon channel, gate metal or fixed charge, and the layer was put at the interface by hand. The potentials have no explicit long-range electrostatics. PET-MAD's energies favour large dipoles more than r²SCAN's do, so it probably exaggerates differences between layers. The slab's free faces can set its gap. The melt's height is fixed by an assumed volume for each oxide, which the added thickness mostly repeats.", "note": "This is one small glass. Its step scatters from glass to glass by 0.6 to 1.2 V, depending on the layer, so only the mean of many is a prediction. A state's shares are of its weight inside VASP's PAW spheres, and another division would give other shares.", "zero_of_the_shifts": "The blank only adds HfO₂ to HfO₂, which should shift nothing, yet its vacuum step lies 0.26 ± 0.05 V from that of the stack with no layer, for an unknown cause. So the zero of these shifts is unsure by about that much, and those from the blank were mostly more negative than the measured ones.", "threshold_shift_of_all_cells_V": {"mean": 0.061, "standard_error": 0.088, "cells": 125, "mean_from_the_stack_with_no_layer": 0.329}, "r2SCAN": {"vacuum_step_hafnia_less_silica_eV": -1.046, "slab_gap_eV": 3.673, "highest_filled_state_shares": {"O": 0.94, "Si": 0.0, "Hf": 0.06, "Al": 0.0, "Eu": 0.0}, "lowest_empty_state_shares": {"O": 0.13, "Si": 0.0, "Hf": 0.86, "Al": 0.0, "Eu": 0.0}, "threshold_shift_V": -0.23, "largest_force_left_eV_per_angstrom": 0.219, "dopants": {"Al": {"effective_coordination_number": 3.94, "oxygen_bond_angstrom": 1.761, "share_of_its_oxygens_on_Si": 0.73, "share_of_its_oxygens_on_Hf": 0.36}, "Eu": {"effective_coordination_number": 6.23, "oxygen_bond_angstrom": 2.4, "share_of_its_oxygens_on_Si": 0.46, "share_of_its_oxygens_on_Hf": 0.62}}, "Si_O_Si_bridges": 39, "oxygens_on_one_Si": 18, "O_O_bonds": 0}, "structure_from_the_learned_potentials": {"cell_angstrom": [10.5, 10.5, 29.0], "elements": "O O O O O O Si O Si Si Si O O O O O Si Si Si O O O O O O Si Si Si O O O Si O O O O Si O O O O Si O O O O Si Si O O Si Si O O Si O O O O O Si Si Si Si O O O Si O O O Si O O Hf O O Hf Hf Hf O O O Hf O O O O Hf O O O Hf O O Hf O O O O Hf O Hf O O Hf O O O O O O Hf Hf Hf O Hf Hf O O O Hf Hf O Hf O O O Hf O Hf O O O O O O O O Hf Hf O O Hf O Al Al O Eu O O Al Al O O O O Eu O O O Al O Al", "tags": "01000110010010111010110110011101111010000110111101110000110000011010101022221112112112212212212122211122122221112211111112221112121121212122221111111111111111111111", "positions_angstrom": [[2.609, 7.785, 8.432], [0.683, 5.403, 15.346], [5.663, 5.964, 8.649], [4.306, 8.141, 6.483], [8.296, 1.01, 6.32], [7.546, 0.301, 12.44], [9.456, 3.876, 12.206], [8.242, 5.737, 7.644], [5.286, 4.387, 8.582], [7.964, 5.929, 13.955], [10.488, 8.053, 6.597], [6.395, 3.799, 7.573], [10.497, 6.066, 11.965], [2.153, 3.563, 5.863], [5.252, 3.688, 10.04], [1.442, 9.992, 9.27], [1.298, 6.132, 11.029], [8.825, 5.439, 6.157], [1.3, 8.404, 9.109], [3.838, 4.085, 7.92], [4.982, 0.572, 10.669], [2.697, 6.459, 11.798], [0.274, 1.742, 6.153], [5.623, 5.427, 11.894], [6.25, 8.166, 11.789], [6.728, 1.001, 6.65], [0.624, 3.317, 6.398], [4.091, 0.079, 11.95], [7.791, 7.087, 9.88], [10.178, 0.378, 11.028], [6.477, 1.127, 8.278], [5.908, 0.076, 9.419], [1.234, 8.232, 13.222], [7.21, 9.718, 9.945], [3.789, 3.732, 12.435], [6.797, 8.0, 7.668], [0.596, 3.607, 9.58], [1.538, 8.068, 6.08], [9.853, 0.628, 8.348], [2.889, 5.972, 6.408], [6.051, 10.086, 6.226], [2.648, 7.951, 12.458], [1.144, 2.097, 9.787], [4.785, 4.361, 5.504], [3.111, 1.149, 12.639], [1.505, 4.882, 10.047], [0.667, 3.893, 14.678], [0.374, 0.668, 9.63], [9.567, 6.902, 5.86], [9.773, 3.756, 10.591], [7.273, 1.811, 12.997], [7.504, 8.376, 10.823], [9.976, 4.324, 5.828], [4.895, 9.647, 8.548], [7.15, 6.618, 8.461], [6.222, 2.207, 5.666], [8.731, 2.483, 12.705], [1.049, 7.676, 10.507], [7.487, 4.775, 5.394], [0.604, 3.731, 7.952], [3.409, 4.463, 6.386], [5.507, 8.925, 7.23], [6.265, 3.812, 5.953], [5.176, 3.916, 11.661], [3.172, 9.237, 11.605], [0.049, 7.833, 8.249], [8.315, 4.973, 12.711], [2.859, 7.511, 6.848], [6.632, 6.832, 13.977], [9.984, 9.557, 6.248], [6.164, 2.758, 12.332], [9.77, 0.587, 6.741], [9.035, 3.614, 21.592], [2.042, 8.865, 21.598], [7.285, 10.278, 22.077], [3.785, 1.219, 23.606], [9.972, 2.249, 18.875], [3.086, 2.546, 16.742], [2.098, 4.37, 19.384], [5.537, 2.366, 23.18], [5.356, 9.359, 15.629], [8.058, 5.125, 15.381], [3.79, 8.91, 23.557], [1.059, 0.918, 18.602], [9.15, 4.882, 17.616], [2.038, 6.143, 21.789], [7.288, 6.469, 23.601], [1.457, 6.676, 18.671], [7.286, 5.028, 22.075], [2.037, 3.615, 21.594], [7.354, 2.454, 19.567], [5.54, 3.612, 21.593], [3.786, 10.278, 22.08], [8.98, 7.611, 18.442], [9.036, 8.862, 21.595], [9.144, 6.733, 16.526], [0.288, 6.469, 23.603], [5.535, 0.891, 21.791], [7.287, 1.22, 23.602], [2.742, 9.723, 15.274], [8.954, 3.948, 19.474], [4.237, 0.812, 17.256], [9.036, 2.366, 23.177], [3.788, 3.66, 23.551], [2.446, 4.463, 17.359], [2.039, 7.614, 23.181], [2.037, 0.892, 21.79], [0.286, 1.22, 23.604], [3.789, 6.467, 23.602], [1.494, 1.336, 16.668], [0.219, 4.752, 19.98], [3.955, 4.782, 19.913], [0.287, 10.279, 22.079], [3.787, 5.028, 22.075], [0.343, 8.435, 18.75], [5.059, 10.136, 13.198], [5.718, 3.706, 19.485], [3.874, 9.259, 17.172], [7.094, 0.065, 17.13], [5.115, 3.158, 17.641], [7.716, 2.523, 16.987], [5.538, 7.615, 23.177], [2.037, 2.365, 23.179], [0.286, 8.911, 23.555], [7.14, 8.781, 18.16], [2.396, 2.432, 18.913], [2.005, 9.546, 18.072], [9.037, 0.89, 21.789], [1.904, 6.341, 16.738], [5.535, 8.863, 21.592], [5.937, 1.629, 16.334], [0.36, 7.858, 16.568], [5.538, 6.14, 21.787], [9.936, 10.319, 17.594], [7.284, 8.911, 23.552], [5.259, 8.529, 18.401], [7.287, 3.662, 23.553], [7.617, 10.087, 19.625], [0.284, 3.662, 23.55], [0.287, 5.03, 22.076], [9.038, 7.615, 23.18], [9.038, 6.142, 21.789], [0.32, 10.081, 19.959], [8.348, 1.018, 18.456], [7.722, 8.049, 16.275], [4.142, 9.26, 14.396], [3.398, 2.561, 13.62], [6.961, 1.423, 14.563], [7.186, 9.386, 14.379], [9.164, 7.054, 14.205], [3.441, 7.392, 16.45], [5.446, 6.909, 12.68], [10.134, 7.573, 12.789], [4.407, 2.329, 15.121], [7.191, 4.994, 19.816], [3.965, 7.697, 13.486], [10.06, 3.039, 15.474], [0.636, 10.009, 15.578], [2.148, 3.194, 14.799], [9.556, 9.956, 14.016], [8.879, 8.562, 11.818], [8.73, 3.736, 16.29], [0.323, 3.851, 13.096], [9.235, 10.343, 12.316]]}, "structure_after_r2SCAN": {"cell_angstrom": [10.5, 10.5, 29.0], "elements": "O O O O O O Si O Si Si Si O O O O O Si Si Si O O O O O O Si Si Si O O O Si O O O O Si O O O O Si O O O O Si Si O O Si Si O O Si O O O O O Si Si Si Si O O O Si O O O Si O O Hf O O Hf Hf Hf O O O Hf O O O O Hf O O O Hf O O Hf O O O O Hf O Hf O O Hf O O O O O O Hf Hf Hf O Hf Hf O O O Hf Hf O Hf O O O Hf O Hf O O O O O O O O Hf Hf O O Hf O Al Al O Eu O O Al Al O O O O Eu O O O Al O Al", "tags": "01000110010010111010110110011101111010000110111101110000110000011010101022221112112112212212212122211122122221112211111112221112121121212122221111111111111111111111", "positions_angstrom": [[2.609, 7.785, 8.432], [0.967, 5.334, 15.37], [5.663, 5.964, 8.649], [4.306, 8.141, 6.483], [8.296, 1.01, 6.32], [7.793, 0.207, 12.424], [9.728, 3.746, 12.242], [8.242, 5.737, 7.644], [5.286, 4.387, 8.582], [8.22, 5.761, 13.994], [10.488, 8.053, 6.597], [6.395, 3.799, 7.573], [10.695, 6.126, 12.054], [2.153, 3.563, 5.863], [5.329, 3.63, 10.005], [1.5, 9.998, 9.156], [1.422, 6.167, 11.033], [8.825, 5.439, 6.157], [1.309, 8.41, 9.098], [3.838, 4.085, 7.92], [5.009, 0.642, 10.627], [2.885, 6.462, 11.7], [0.274, 1.742, 6.153], [5.938, 5.386, 11.744], [6.674, 8.081, 12.082], [6.728, 1.001, 6.65], [0.624, 3.317, 6.398], [4.181, 0.12, 11.934], [7.789, 7.07, 9.882], [10.383, 0.461, 10.978], [6.477, 1.127, 8.278], [5.919, 0.072, 9.413], [1.546, 8.157, 13.297], [7.167, 9.662, 9.99], [4.161, 3.717, 12.516], [6.797, 8.0, 7.668], [0.74, 3.614, 9.563], [1.538, 8.068, 6.08], [9.853, 0.628, 8.348], [2.889, 5.972, 6.408], [6.051, 10.086, 6.226], [2.909, 7.905, 12.447], [1.325, 2.1, 9.658], [4.785, 4.361, 5.504], [3.212, 1.183, 12.655], [1.598, 4.926, 10.019], [1.005, 3.839, 14.662], [0.488, 0.706, 9.539], [9.567, 6.902, 5.86], [9.964, 3.693, 10.622], [7.552, 1.727, 12.961], [7.672, 8.365, 10.843], [9.976, 4.324, 5.828], [4.895, 9.647, 8.548], [7.15, 6.618, 8.461], [6.222, 2.207, 5.666], [9.063, 2.324, 12.722], [1.137, 7.714, 10.519], [7.487, 4.775, 5.394], [0.604, 3.731, 7.952], [3.409, 4.463, 6.386], [5.507, 8.925, 7.23], [6.265, 3.812, 5.953], [5.472, 3.859, 11.614], [3.324, 9.237, 11.604], [0.049, 7.833, 8.249], [8.575, 4.802, 12.763], [2.859, 7.511, 6.848], [6.787, 6.483, 14.085], [9.984, 9.557, 6.248], [6.518, 2.706, 12.202], [9.77, 0.587, 6.741], [9.669, 3.474, 21.508], [2.676, 8.725, 21.514], [7.919, 10.139, 21.993], [4.419, 1.079, 23.522], [10.452, 2.096, 18.758], [3.517, 2.453, 16.697], [2.705, 4.175, 19.36], [6.171, 2.226, 23.096], [5.752, 9.212, 15.509], [8.466, 5.003, 15.419], [4.425, 8.77, 23.473], [1.534, 0.792, 18.492], [9.623, 4.734, 17.597], [2.672, 6.003, 21.705], [7.922, 6.33, 23.517], [1.872, 6.66, 18.611], [7.921, 4.889, 21.991], [2.672, 3.475, 21.51], [7.914, 2.319, 19.53], [6.174, 3.472, 21.509], [4.42, 10.138, 21.996], [9.407, 7.477, 18.413], [9.671, 8.723, 21.511], [9.549, 6.592, 16.547], [0.922, 6.33, 23.519], [6.17, 0.752, 21.707], [7.921, 1.08, 23.517], [3.159, 9.607, 15.222], [9.555, 3.792, 19.432], [4.637, 0.663, 17.17], [9.67, 2.227, 23.092], [4.422, 3.521, 23.467], [2.921, 4.374, 17.341], [2.673, 7.474, 23.097], [2.672, 0.753, 21.706], [0.92, 1.081, 23.52], [4.423, 6.328, 23.518], [1.938, 1.246, 16.578], [0.835, 4.581, 19.9], [4.562, 4.625, 19.854], [0.921, 10.14, 21.995], [4.422, 4.889, 21.991], [0.754, 8.352, 18.676], [5.243, 10.2, 13.092], [6.314, 3.57, 19.426], [4.281, 9.124, 17.079], [7.485, -0.082, 17.135], [5.588, 2.98, 17.625], [8.141, 2.356, 16.941], [6.172, 7.475, 23.093], [2.671, 2.226, 23.095], [0.92, 8.771, 23.47], [7.548, 8.649, 18.163], [2.883, 2.271, 18.846], [2.424, 9.43, 17.934], [9.671, 0.75, 21.705], [2.3, 6.225, 16.728], [6.17, 8.724, 21.508], [6.34, 1.48, 16.305], [0.736, 7.732, 16.509], [6.172, 6.001, 21.702], [10.376, 10.181, 17.556], [7.919, 8.772, 23.467], [5.66, 8.453, 18.342], [7.921, 3.523, 23.469], [8.132, 9.956, 19.595], [0.918, 3.522, 23.466], [0.921, 4.89, 21.992], [9.672, 7.475, 23.096], [9.672, 6.002, 21.705], [0.905, 9.98, 19.894], [8.8, 0.884, 18.382], [8.077, 7.872, 16.313], [4.524, 9.206, 14.295], [3.708, 2.53, 13.652], [7.278, 1.426, 14.527], [7.588, 9.0, 14.279], [9.274, 7.042, 14.131], [3.822, 7.263, 16.391], [5.729, 6.745, 12.716], [10.358, 7.699, 12.832], [4.767, 2.236, 15.094], [7.794, 4.841, 19.764], [4.278, 7.637, 13.395], [10.436, 2.91, 15.423], [1.045, 9.868, 15.455], [2.511, 3.217, 14.806], [9.933, 9.63, 13.786], [9.137, 8.565, 11.631], [9.137, 3.6, 16.29], [0.632, 3.808, 13.076], [9.47, 10.3, 12.205]]}, "run_times": ["melt and quench of 2 cells with the learned potential PET-MAD, 64 runs (164 atoms): 3,118 to 6,490 s each on 4 vCPUs (AMD EPYC).", "r²SCAN relaxation in VASP, 128 runs (164 atoms): 824 to 10,440 s each on 16 vCPUs (AMD EPYC, Intel Xeon).", "HSE06 single point in VASP, 4 runs (164 atoms): 1,146 to 2,116 s each on 16 vCPUs (AMD EPYC)."]}